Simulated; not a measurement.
{"fragment": "MeCpH", "formula": "C6H8", "abbreviations": {"MeCpH": "1-methylcyclopentadiene, C6H8"}, "face": "D0₂₃-ZrAl₃(110)", "about": "Part of a network of reactions for the thermal atomic layer deposition of ZrAl3 on itself. The slab was cut from the crystal at rev-vdW-DF2's lattice (a = 4.007, c = 17.296 Å), and is 8.6 Å thick, with its lowest 57% of atoms held and Al outermost. In rev-vdW-DF2 it had the lowest surface energy of 26 endings of 5 low-index faces that aren't polar, each in its smallest cell, at chemical potentials midway between those of the film's equilibria with its two neighbouring solids. In rev-vdW-DF2's tests of this slab with Cl, CO and an adatom, a finer k-mesh than the energies' moved an energy of adsorption by up to 0.03 eV (1.9%), a wider cell (where the site was the same) by 0.01 eV (0.7%), and more held layers by 0.05 eV (3.6%), where the percentages are of those energies' mean size. The film is taken to be this form of the crystal, though it may grow in another, or be amorphous.", "method": "Plane-wave PAW DFT. rev-vdW-DF2 made the structures and vibrations, from starts that learned potentials proposed, and r²SCAN+rVV10, optB88-vdW and RPBE are single points on those structures. optB88-vdW is close kin to rev-vdW-DF2, so their agreement shows little, and RPBE has no dispersion, so it binds large fragments too weakly. A star marks what is adsorbed. Each fragment is alone in its cell on a clean face, where a film that grows is crowded and rough. Energies are electronic, with no zero-point energy unless they say so. The slab is Al66Zr18, with its lowest 48 atoms held, in a cell of 1.47 nm² by 27.5 Å, with a dipole correction. Its k-mesh is 2×2 shifted for structures and 3×3 shifted for energies, which are extrapolated from a Gaussian smearing of 0.2 eV. Each energy had a search for lower electronic states. rev-vdW-DF2's also tested for a magnet, and the other methods have spin only where it found one. Free molecules and solids were relaxed in rev-vdW-DF2 too, in cells and meshes of their own, and each method has one cutoff for them and the slab. Atoms count as bonded within 1.22 times the sum of their covalent radii plus 0.1 Å, and hollows of different stacking aren't told apart. Wavenumbers are with the slab held still, so by the reduced mass the stretch of a bond to one of its atoms is too low, by up to about half where that atom is much the lighter.", "search": "The learned potential PET-MAD relaxed 112 starts, which were made by docking it at random sites. It then tried 96 changes to the lowest. Another learned potential relaxed 144 more starts. DFT relaxed 4 of the proposed structures.", "known_errors": ["Against 9 binding energies of H, O and small molecules on Ru, Rh and Ir, derived from measurements, the mean absolute error was 0.33 eV (29% of the mean size) in rev-vdW-DF2, 0.49 (43%) in r²SCAN+rVV10, 0.33 (29%) in optB88-vdW and 0.29 (25%) in RPBE. In rev-vdW-DF2, all of them were too strong. RPBE's error is mostly that of NH₃ and two alkanes, which it binds too weakly or not at all. In rev-vdW-DF2, 7 differences between them of over 0.2 eV (0.61 on average) were 25% off, and 100% had the right sign. So rev-vdW-DF2 missed our pass mark (0.2 eV and 25%, with differences under 50% off and 85% right in sign). Trends between faces are barely tested. No measured case had a halogen, a precursor or a large ligand, or was on Mo or a compound.", "A random 75 early fragments were searched again, about three times as hard and from another seed. In rev-vdW-DF2 that found a state over 0.1 eV lower (3% of a mean formation energy) in 6 of them, by at most 0.8 eV. The larger ones among them had had about 50 to 65 starts on PET-MAD, where later ones have 112."], "first_starts_that_became_something_else_on_PET-MAD": {"cyclo[C(CH3)CCHCHCH2]* + H*": 1}, "adsorption_energy_eV": {"reaction": "MeCpH(g) → MeCpH*", "rev-vdW-DF2": -1.16, "r²SCAN+rVV10": -1.16, "optB88-vdW": -1.22, "RPBE": -0.18, "range": "1.04 eV, 112% of their mean size (0.06 eV without RPBE)", "signs": "agree"}, "formation_energy_eV": {"reaction": "6 CH4(g) → MeCpH* + 8 H2(g)", "rev-vdW-DF2": 5.32, "r²SCAN+rVV10": 6.15, "optB88-vdW": 5.23, "RPBE": 6.95, "range": "1.72 eV, 29% of their mean size (0.92 eV without RPBE)", "signs": "agree"}, "desorption": {"about": "Whole, by detailed balance with an ideal gas, assuming that every collision sticks with no barrier, on 15 sites a nm². It may react sooner. The adsorbate's atoms vibrate harmonically on a rigid slab, with imaginary modes and those under 50 cm⁻¹ raised to that, which understates the entropy of what is loosely bound.", "°C": [200, 300, 400], "rev-vdW-DF2_zero_point_change_on_adsorbing_eV": 0.02, "free_energy_of_adsorption_at_10_Pa_eV": {"rev-vdW-DF2": [0.22, 0.5, 0.78], "r²SCAN+rVV10": [0.22, 0.5, 0.77], "optB88-vdW": [0.16, 0.44, 0.72]}, "log10_rate_constant_per_s": {"rev-vdW-DF2": [6.3, 8.3, 9.7], "r²SCAN+rVV10": [6.3, 8.3, 9.7], "optB88-vdW": [5.6, 7.8, 9.2], "range": [0.7, 0.5, 0.5]}, "unbound_at_this_structure_or_too_weakly_bound_for_a_rate_in": ["RPBE"]}, "in_rev-vdW-DF2": {"bonded": "C to 1 Al (×2)", "bonds_to_the_slab_Å": {"C5–Al(s)": [2.13], "C10–Al(s)": [2.1]}, "own_bonds_Å": {"C1–C5": 1.52, "C5–C6": 1.47, "C6–C8": 1.37, "C8–C10": 1.47, "C5–C12": 1.53, "C10–C12": 1.53}, "bader_charge_e": -1.09, "bader_charges_e": {"C1": 0.02, "C5": -0.47, "C6": -0.08, "C8": -0.06, "C10": -0.52, "C12": 0.04}, "work_function_eV": {"clean": 4.21, "with_it": 4.21}, "largest_move_of_a_slab_atom_Å": 0.23, "wavenumbers_cm-1": "47 71 99 171 188 235 252 307 339 434 559 603 736 754 805 866 884 900 944 969 995 1008 1057 1126 1142 1175 1227 1250 1342 1356 1415 1427 1434 1465 2823 2891 2937 2943 2976 2980 3078 3101", "poses_and_their_eV_above_it_on_the_structures_mesh": [["C to 1 Al (×2)", 0.0], ["C to 1 Al (×2)", 0.16], ["C to 1 Al (×2)", 0.17]], "structure_Å": "C1 0.00 0.00 2.95; H2 0.09 1.08 2.75; H3 0.92 -0.49 2.58; H4 -0.04 -0.13 4.05; C5 -1.25 -0.59 2.31; C6 -2.54 0.03 2.62; H7 -2.69 1.10 2.76; C8 -3.54 -0.91 2.59; H9 -4.61 -0.70 2.71; C10 -2.99 -2.22 2.25; H11 -3.50 -3.10 2.65; C12 -1.50 -2.08 2.57; H13 -0.83 -2.76 2.03; H14 -1.35 -2.26 3.66; Al(s) -1.13 -0.32 0.20; Al(s) -3.26 -2.48 0.18"}, "run_times": ["a search for a fragment's poses with the learned potential PET-MAD (98 atoms): 565 s on 16 vCPUs (AMD EPYC).", "relaxations with a learned potential, and not DFT (98 atoms): 27 s on one shared H100.", "rev-vdW-DF2 relaxation of a slab, 5 runs (84 to 98 atoms): 34 to 221 s each on 16 vCPUs (AMD EPYC, Intel Xeon).", "rev-vdW-DF2 single point on a slab, with a search for lower electronic states, 3 runs (84 to 98 atoms): 20 to 343 s each on 16 vCPUs (AMD EPYC).", "r²SCAN+rVV10 single point on a slab, with a search for lower electronic states, 2 runs (84 to 98 atoms): 112 to 179 s each on 16 vCPUs (AMD EPYC).", "optB88-vdW single point on a slab, with a search for lower electronic states, 2 runs (84 to 98 atoms): 71 to 116 s each on 16 vCPUs (AMD EPYC, Intel Xeon).", "RPBE single point on a slab, with a search for lower electronic states, 2 runs (84 to 98 atoms): 30 to 43 s each on 16 vCPUs (AMD EPYC).", "rev-vdW-DF2 force constants of an adsorbate by finite differences in the DFT code, 3 runs (98 atoms): 339 to 1,120 s each on 16 vCPUs (AMD EPYC, Intel Xeon)."]}